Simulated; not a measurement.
{"formula": "Ta3SiN4", "space_group": "Pm-3m", "property": "vacancy", "of": {"defect": "N vacancy", "charge": 0}, "method": {"name": "r²SCAN supercell, relaxed in a fixed cell", "program": "dft", "known_error": "In 25 pure metals the vacancy's energy was 0.3 eV from the measured one on average and up to 1.1 eV off; no alloy or metallic compound was checked, and of magnetic compounds only two oxides, whose O vacancies were 0.3 and 0.9 eV too high."}, "notes": ["An element's sites are numbered in the order in which the structure lists them.", "The values leave out spin–orbit coupling."], "values": {"formation_energy_with_its_atom_put_in_its_element_eV": null, "element_as": null, "change_of_net_moment_muB": null}, "structure": {"cell": {"a": 4.391}, "sites": [["Ta", "3c", 0, 0.5, 0.5], ["Si", "1a", 0, 0, 0], ["N", "1b", 0.5, 0.5, 0.5], ["N", "3d", 0.5, 0, 0]], "relaxed_in": "r²SCAN", "starting_structure": "an ordered model of a disordered alloy, made by putting other elements into a structure from the Materials Project or the Crystallography Open Database and relaxing it with the learned potential PET-OMat"}, "ground_state": {"method": "r²SCAN", "program": "dft", "energy_above_hull_meV_per_atom": 782, "magnetic_order": "none"}, "notes_on_the_results": {"notes": ["Its energy isn't settled. Of the 18 atoms over 5.4 Å away, it moves 2 by more than the 0.5 Å that is allowed. The largest such move is N's 0.50 Å, so the supercell may be too small for it, or the crystal unstable. The crystal itself has a lower form, into which the defect lets it relax. With the atom put back, the supercell of 72 atoms relaxes to 290 meV per atom under the crystal, or 20.88 eV in all. There N has moved furthest, by 0.68 Å, and to within 0.1 Å the space group is P-1. In a supercell of 72 atoms that repeats every 9.8 Å, the calculation gave −0.19 eV for the vacancy on N2, against N₂ molecules. The vacancy is set against the supercell relaxed without it, which lies 20.88 eV under the undistorted crystal. A lone vacancy's energy in this crystal may be very different, so nothing here counts as a value. A learned potential (PET-OMat) finds the crystal itself ready to distort, as DFT does, so DFT started from the undistorted crystal. Other minima weren't looked for, and one may be lower."]}, "run_times": {"this_property": ["The learned potential PET-OMat, relaxations of a supercell with a vacancy (71 atoms, 2 defect positions): 24 s on 16 vCPUs (Intel Xeon).", "r²SCAN relaxation in a fixed cell, 3 runs (3×3×3 k-mesh): from 41 s (71 atoms, 13 steps) to 1.8 min (71 atoms, 16 steps) on 16 vCPUs (AMD EPYC), summing to 3.9 min.", "r²SCAN single point, 7 runs: from 24 s (71 atoms, 3×3×3 k-mesh, spin-polarised) to 3.3 min (71 atoms, 6×6×6 k-mesh) on 16 vCPUs (AMD EPYC), summing to 9.3 min.", "r²SCAN single point (8 atoms, 243 k-points): 15 s on 4 vCPUs (AMD EPYC).", "Together these used 3.6 vCPU-hours.", "Its runs, timed or not, include those on the perfect crystal, but not any shared ones behind its element's energy."]}}